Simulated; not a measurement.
{"formula": "CaScSn", "space_group": "Pnma", "property": "relaxed structure and formation energy", "method": {"name": "r²SCAN", "program": "dft", "known_error": "On alloys and other crystals with few anions or none in our tests, it missed measured formation enthalpies by 0.05 eV per atom and volumes by 1.5% on average. Its competing phases and elements may have used any of our builds. Put on one zero, their energies agreed within 0.13 meV per atom in nine of ten, but about one magnetic run in fifty ended in another state."}, "notes": ["A learned potential took the relaxation's first steps, and DFT finished it. No distortion of lower symmetry was looked for, except any that an order of spins or orbitals brings, so the crystal may be unstable against one.", "The values with spin–orbit coupling rest on a further run, with no atom moved and the spins started along c. All the others leave it out.", "The hull is built from a list of measured and predicted phases of these elements, in the same method. Most of those were relaxed by a learned potential and then loosely by DFT, which in a few left the potential's cell as it was.", "In our tests the cohesive energies of 22 transition metals missed by 0.4 eV per atom on average, and a compound carries its elements' errors in proportion.", "The states at the Fermi level are averaged over about 0.1 eV.", "Our list of phases has no other structure of this formula, so none was compared.", "r²SCAN puts grey tin, the reference for Sn, about 0.1 eV per atom too far below white tin, the metal (against the real difference in Mehl et al., arXiv:2010.07168). So a metal's formation energy can be about 0.1 eV too high for each Sn atom, as our fit to measured intermetallics also finds, with a wide scatter. That changes its energy above the hull only where elemental Sn is a competing phase.", "r²SCAN can give a metal moments that are too large, or that the real one lacks, and can choose the wrong order."], "structure": {"cell": {"a": 8.072, "b": 4.635, "c": 9.063}, "sites": [["Ca", "4c", 0.0319, 0.25, 0.176], ["Sc", "4c", 0.129, 0.25, 0.5553], ["Sn", "4c", 0.2608, 0.25, 0.872]], "relaxed_in": "r²SCAN", "before_relaxation": {"source": "a calculated one from the Alexandria database", "space_group": "Pnma", "cell": {"a": 8.063, "b": 4.634, "c": 9.094}, "sites": [["Ca", "4c", 0.0304, 0.25, 0.1753], ["Sc", "4c", 0.13, 0.25, 0.5581], ["Sn", "4c", 0.2634, 0.25, 0.872]]}}, "values": {"formation_energy_eV_per_atom": -0.668, "energy_above_hull_meV_per_atom": 51, "cohesive_energy_eV_per_atom": 3.79, "band_gap_eV": 0.0, "states_at_fermi_level_per_eV_per_atom": 0.55, "unenhanced_sommerfeld_coefficient_mJ_per_K2_per_mol_of_atoms": 1.29, "density_g_per_cm3": 3.99, "volume_Å3_per_atom": 28.26, "magnetic_order": "ferromagnetic", "kind_of_order_is_decided_in_this_method": true, "net_moment_μB_per_formula_unit": 1.0, "formation_energy_with_spin_orbit_eV_per_atom": -0.669, "band_gap_with_spin_orbit_eV": 0.0, "states_at_fermi_level_with_spin_orbit_per_eV_per_atom": 0.55, "dimensions_of_bonding": 3, "is_polar": false, "nearest_neighbours_Å": {"Sc–Sn": 2.99, "Ca–Sn": 3.32}, "neighbours": {"Ca": "5 Sn (1 at 3.32, 2 at 3.34 and 2 at 3.37 Å), 6 Sc at 3.53 to 3.87 Å and 2 Ca at 3.98 Å", "Sc": "4 Sn (2 at 2.99, 1 at 3.04 and 1 at 3.06 Å), 2 Sc at 3.27 Å and 6 Ca at 3.53 to 3.87 Å", "Sn": "4 Sc (2 at 2.99, 1 at 3.04 and 1 at 3.06 Å) and 5 Ca (1 at 3.32, 2 at 3.34 and 2 at 3.37 Å)"}, "lowest_mixture_of_other_formulas": [{"formula": "Ca2Sn", "space_group": "Pnma", "share_of_atoms": 0.5, "formation_energy_eV_per_atom": -0.766, "structure_is_from": "the Materials Project"}, {"formula": "Sc5Sn3", "space_group": "P6_3/mcm", "share_of_atoms": 0.333, "formation_energy_eV_per_atom": -0.753, "structure_is_from": "the Materials Project"}, {"formula": "Sc3Sn", "space_group": "P6_3/mmc", "share_of_atoms": 0.167, "formation_energy_eV_per_atom": -0.509, "structure_is_from": "the Materials Project"}], "energy_above_that_mixture_meV_per_atom": 51}, "notes_on_the_results": {"notes": ["The formation energy is relative to fcc Ca, hcp Sc (ferromagnetic in r²SCAN, unlike the real metal; the moments lower that metal by about 40 meV per Sc atom) and grey Sn."]}, "run_times": {"relaxation_and_ground_state": ["The learned potential PET-MAD, first guess at the structure, which DFT may not use (12 atoms): 12 s on 4 vCPUs (AMD EPYC).", "r²SCAN single point, 2 runs (12 atoms): 13 s (45 k-points, spin-polarised) and 19 s (144 k-points, light settings) on 4 vCPUs.", "r²SCAN single point, 16 runs (spin-polarised): from 14 s (12 atoms, 144 k-points, light settings) to 49 s (24 atoms, 72 k-points, light settings) on 16 vCPUs (Intel Xeon), summing to 7.4 min.", "r²SCAN relaxation (12 atoms, 108 k-points, spin-polarised, 5 steps): 34 s on 16 vCPUs (Intel Xeon).", "r²SCAN single point (12 atoms, 144 k-points, spin-polarised, light settings): 61 s on 16 vCPUs (Intel Xeon).", "r²SCAN single point with band energies, 2 runs (12 atoms, 270 k-points, spin-polarised): 34 s (bands at 4 k-points) and 49 s (bands at 137 k-points) on 16 vCPUs (Intel Xeon).", "r²SCAN single point with density of states (12 atoms, 72 k-points, 576-point k-mesh for the density of states, spin-polarised): 29 s on 16 vCPUs (Intel Xeon).", "r²SCAN+SOC single point with density of states (12 atoms, 72 k-points, 576-point k-mesh for the density of states): 2.6 min on 16 vCPUs (Intel Xeon).", "Together these used 3.6 vCPU-hours."]}}